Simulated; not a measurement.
{"what": "the Ga 2p XPS line, atom by atom", "series": ["the Ga 2p line in this stack, by the atom's bonds and depth, with typical atoms of the commonest and the most unlike bondings", "the core lines of Si₃N₄ on the polar faces of Al₀.₂₅Ga₀.₇₅N and of stacks of the same bonding, by the channel's share of Al", "the Ga 2p line of Ga in each bonding at an interface, from that of the GaN there, by the stack"], "stack": "Si₃N₄ on the polar faces of GaN", "model": "The clean cell has 292 atoms and is 11.5 × 11.5 Å in the plane. It repeats 12 Å of GaN and 11 Å of amorphous Si₃N₄, with no vacuum. In the plane the GaN has r²SCAN's lattice constant (a = 3.184 Å). The film is one small network of about 3.0 g/cm³, which stands in for the glass. 10% of its atoms are H, which its band edges and permittivity leave out. Interface 1 has 13 Ga–N bonds to the film. Interface 2 has seven N–Si bonds to the film, with three threefold N atoms left unbonded to it. Both faces' bonding was chosen by counting electrons, to fill every bond and to offset the crystal's polarisation. In r²SCAN the highest filled level, which lies mostly on N in the film, is 0.4 eV over the channel's valence edge. The cell has one twofold N atom, five fourfold N atoms and one fivefold Si atom. The cell is one of 48 networks that were annealed by switching bonds under a model of springs, with 21 H atoms on chosen sorts of site. The learned potential PET-MAD relaxed the lowest, and r²SCAN chose among eight for a low energy, a clean gap, a small field in the channel and a usual density. The cell was aged until 47 anneals and pushes with PET-MAD proposed nothing that r²SCAN put 0.01 eV lower. r²SCAN then relaxed its atoms and its period. A real interface has many local structures, and this is only one.", "method": "XPS binding energies by ΔSCF in VASP 6.6.1, with plane waves to 420 eV and PAW potentials, in the screened hybrid HSE06, the meta-GGA r²SCAN and the GGA PBEsol, each self-consistent. A binding energy is the total energy with one core electron taken from one atom, less the ground state's, with the atoms held. The valence electrons relax about the hole. The hole is spherical and has no spin, and the other core electrons are frozen, so there are no multiplets, spin–orbit splittings, satellites or widths. The structures were relaxed beforehand in our DFT code's HSE06. The runs have the one k-point (¼, ¼, ¼). The electron leaves the cell, and the hole's periodic images are removed by this study's own solution of Komsa and Pasquarello's model, with the layers' calculated optical permittivities. That leaves a lone hole at its nearest interface, with the thick layer on each side going on for ever, and with any layer of under 8.5 Å between them as it is. No layer has free carriers. The PAW files are Ga_d, H, N and Si_GW. VASP's warning from BRMIX comes once, as a charged cell's run starts from neutral atoms' densities, and is harmless there. Where mixing didn't settle, a run went on by direct minimisation, and any error from FEXCP is that first try's.", "known_errors": "Against measurements, this study's HSE06 values (r²SCAN's at metals) were off on average by 0.32 eV (28.4%) in 55 shifts of atoms at interfaces or defects (with the right sign in 50 of the 51 of 0.3 eV or more), 0.33 eV (12.1%) in 16 shifts between layers (with the right sign in 16 of the 16 of 0.3 eV or more) and 0.42 eV (42% of a typical shift of 1 eV) in 38 lines counted from another element's or from a metal's Fermi level. Our marks are 25% with nine right signs in ten for each of the first two groups, and 0.5 eV for the third. By those, the first misses. Without GeO₂'s values, whose miss led us to change Ge's PAW file, the first group was 0.29 eV (26.6%) off, and the first misses. 49 more measured values have no calculated one. A measured peak's assignment to a bonding is itself often inferred, and some were measured on another shell, as Ga's and Ge's 3d. Of the shifts in the first two groups, Ga's 6 were 0.39 eV (55%) off, too small. As a test of the frozen core, HSE06's shifts between gas molecules were set against all-electron ΔSCF in PySCF: Ga 2p was, on average over 2 shifts, 0.08 eV (5%) too large. In r²SCAN, a cell of twice the area moved six shifts in three clean stacks by up to 0.04 eV (4% of a shift of 1 eV), and a 4 × 4 mesh of k-points by up to 0.01. A shift between two layers includes this model's interface dipole. Its error can only be judged from the band offsets, which have the functional's own error too. In our DFT code's HSE06 its barrier for holes from amorphous Si₃N₄ into GaN, at its (0001) face, is 0.10 eV (23%) over the median of 4 laboratories' measurements, which span 1.6 eV. In our DFT code's HSE06 its barrier for holes from GaN into amorphous Si₃N₄, at its (000-1) face, is 0.51 eV (11% of the latter layer's calculated gap) under the median of 2 laboratories' measurements.", "conventions": "A shift is positive where the binding energy is higher, and counts from a layer's mean line in the clean stack: Ga 2p from that of the GaN. A mean line is that of the layer's regular inner atoms, with their mean initial state and the mean screening of up to three of them. A shift's initial-state part is that of the core's Kohn–Sham level in the ground state, and its final-state part is the rest, which comes from how the hole is screened. Each binding energy is calculated as a difference from the same line in a gas. A shift uses no measured value. The valence edge of GaN is its bulk's, at the layer's middle in the clean stack, in each functional's own bands, and a crystal's includes spin–orbit coupling. Its distance from this cell's last filled level is our DFT code's, with r²SCAN's for PBEsol. A measurement from the Fermi level is higher by that level's height over the edge. An IAO charge is an atom's charge in our DFT code's intrinsic atomic orbitals, in HSE06, without the hole. Atoms keep their numbers in the clean stack. A depth counts from the plane that divides two layers, which an interface's own atoms can lie on either side of. Interface 1 is the Ga face, (0001), of GaN under Si₃N₄. Interface 2 is the N face, (000-1), of GaN under Si₃N₄.", "mean_lines": [{"line": "Ga 2p", "layer": "GaN", "inner_atoms": 45, "of_which_a_hole_counts_in_the_mean": 1, "shift_eV": "the zero", "Ga 2p binding energy from the valence edge of GaN, less that of gaseous GaCl₃ from the vacuum, eV": {"HSE06": -11.12, "r²SCAN": -10.55, "PBEsol": -10.24}, "standard_deviation_of_their_initial_state_shifts_in_PBEsol_eV": 0.06, "slope_of_the_layer's_initial_state_shifts_along_z_in_PBEsol_eV_per_nm": -0.04, "part of the line that is screening by the other layers, in the continuum model, eV": 0.02}], "atoms_with_a_hole": [{"atom": "Ga86", "place": "5.9 Å into the GaN from interface 1", "bonds_angstrom": {"N101": 1.937, "N68": 1.94, "N73": 1.946, "N70": 1.95}, "iao_charge": 0.85, "Ga 2p shift, eV": {"HSE06": -0.01, "r²SCAN": -0.01, "PBEsol": -0.01}, "parts_of_PBEsol's_shift_eV": {"initial_state": -0.01, "final_state": 0.0}}, {"atom": "Ga148", "place": "0.8 Å into the GaN from interface 1", "bonds_angstrom": {"N123": 1.92, "N130": 1.934, "N122": 1.943, "N151": 1.969}, "iao_charge": 0.86, "Ga 2p shift, eV": {"HSE06": 0.13, "r²SCAN": 0.14, "PBEsol": 0.12}, "parts_of_PBEsol's_shift_eV": {"initial_state": 0.08, "final_state": 0.04}}, {"atom": "Ga137", "place": "0.6 Å into the GaN from interface 1", "bonds_angstrom": {"H160": 1.611, "N121": 1.946, "N124": 1.965, "N132": 1.968}, "iao_charge": 0.71, "Ga 2p shift, eV": {"HSE06": -0.07, "r²SCAN": -0.05, "PBEsol": -0.06}, "parts_of_PBEsol's_shift_eV": {"initial_state": 0.03, "final_state": -0.09}}], "agreement_of_the_functionals_on_those_shifts": {"margin": 0.1, "all methods": {"on_each_atom's_sign": {"agree": 1, "disagree": 0, "too_close_to_tell": 2}, "on_each_pair's_order": {"agree": 2, "disagree": 0, "too_close_to_tell": 1}}, "r²SCAN against HSE06": {"on_each_atom's_sign": {"agree": 1, "disagree": 0, "too_close_to_tell": 2}, "on_each_pair's_order": {"agree": 2, "disagree": 0, "too_close_to_tell": 1}, "mean_difference": 0.01, "mean_absolute_difference_as_percent_of_the_mean_size": null, "mean_absolute_difference_in_changes_between_atoms_as_percent_of_their_mean_size": 10.0}, "PBEsol against HSE06": {"on_each_atom's_sign": {"agree": 1, "disagree": 0, "too_close_to_tell": 2}, "on_each_pair's_order": {"agree": 2, "disagree": 0, "too_close_to_tell": 1}, "mean_difference": 0.0, "mean_absolute_difference_as_percent_of_the_mean_size": null, "mean_absolute_difference_in_changes_between_atoms_as_percent_of_their_mean_size": 10.0}}, "PBEsol's initial-state shifts of all the Ga atoms, with no hole": [{"layer": "GaN", "bonded_to": "three N and one H", "atoms": 2, "mean_eV": 0.0, "range_eV": [-0.03, 0.03]}, {"layer": "GaN", "bonded_to": "four N", "atoms": 73, "mean_eV": 0.04, "range_eV": [-0.21, 0.67]}], "median minutes for one hole on 32 CPUs, with each functional starting from the last one's orbitals": {"PBEsol": 6.8, "r²SCAN": 7.0, "HSE06": 66.7}, "run_times": ["single points of the ground state in VASP, in PBEsol, then r²SCAN, then HSE06 (292 atoms): 8,676 s on 32 vCPUs (Intel Xeon).", "single points with a core hole in VASP, in PBEsol, then r²SCAN, then HSE06, 3 runs (292 atoms): 2,620 to 5,002 s each on 32 vCPUs (AMD EPYC, Intel Xeon)."]}